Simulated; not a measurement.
{"formula": "Tl2CrSnBr6", "space_group": "P-1", "property": "relaxed structure and formation energy", "method": {"name": "r²SCAN+U+rVV10 (U = 1 eV on Cr)", "program": "our DFT code", "known_error": "On oxides and halides with a U in our tests, it missed measured formation enthalpies by 0.03 eV per atom and volumes by 2% on average. Its competing phases and elements may have used any of our builds. Put on one zero, their energies agreed within 0.13 meV per atom in nine of ten, but about one magnetic run in fifty ended in another state."}, "notes": ["A learned potential took the relaxation's first steps, and DFT finished it. No distortion of lower symmetry was looked for, except any that an order of spins or orbitals brings, so the crystal may be unstable against one.", "The values with spin–orbit coupling rest on a further run, with no atom moved and the spins started along c. All the others leave it out. In our tests on six compounds, our DFT code and VASP differed by 0.01 eV per atom on average in the coupling's effect on the formation energy.", "The hull is built from a list of measured and predicted phases of these elements, in the same method. Most of those were relaxed by a learned potential and then loosely by DFT, which in a few left the potential's cell as it was.", "The energies of the metals with a U, and of O₂, F₂ and Cl₂, each have a shift that is fitted to measured formation enthalpies.", "A label such as Br1 counts that element's sites, in the structure's order.", "Our list of phases has no other structure of this formula, so none was compared.", "Its gap is called direct or indirect in the zone of the magnetic cell, which is twice as large as the crystal's primitive cell and folds its bands.", "In our tests on five chlorides and bromides, the gap in r²SCAN with a U was up to 1.5 eV too narrow.", "r²SCAN+U+rVV10 can choose the wrong magnetic order, or give one to a crystal that really has none.", "With a U, an order of the d orbitals can distort a crystal far more than it really does."], "caution": "Some of these results are doubtful; see the notes after them.", "structure": {"cell": {"a": 7.4, "b": 7.468, "c": 7.741, "alpha": 61.23, "beta": 62.04, "gamma": 89.49}, "sites": [["Tl", "2i", 0.232, 0.7298, 0.5023], ["Cr", "1a", 0, 0, 0], ["Sn", "1e", 0.5, 0.5, 0], ["Br", "2i", 0.1557, 0.2962, 0.0107], ["Br", "2i", 0.2184, 0.2833, 0.5036], ["Br", "2i", 0.3261, 0.8628, 0.9533]], "relaxed_in": "r²SCAN+U+rVV10 (U = 1 eV on Cr)", "before_relaxation": {"source": "a calculated one from the Alexandria database", "space_group": "R-3", "cell": {"a": 7.853, "c": 18.767}, "sites": [["Tl", "6c", 0, 0, 0.2251], ["Cr", "3a", 0, 0, 0], ["Sn", "3b", 0, 0, 0.5], ["Br", "18f", 0.0257, 0.4406, 0.7478]]}}, "values": {"formation_energy_eV_per_atom": -0.884, "energy_above_hull_meV_per_atom": 49, "band_gap_eV": 0.86, "gap_is_direct": false, "least_direct_gap_eV": 0.89, "density_g_per_cm3": 5.53, "volume_Å3_per_atom": 31.8, "magnetic_order": "antiferromagnetic", "kind_of_order_is_decided_in_this_method": true, "net_moment_μB_per_formula_unit": 0.0, "formation_energy_with_spin_orbit_eV_per_atom": -0.842, "band_gap_with_spin_orbit_eV": 0.85, "dimensions_of_bonding": 3, "is_polar": false, "nearest_neighbours_Å": {"Cr–Br": 2.55, "Sn–Br": 2.92, "Tl–Br": 3.33}, "neighbours": {"Tl": "6 Br at 3.33 to 3.56 Å [2 more Br at 4.05 to 4.14 Å]", "Cr": "6 Br (2 at 2.55, 2 at 2.56 and 2 at 2.88 Å) [CrBr₆ octahedron, uneven bonds]", "Sn": "6 Br (2 at 2.92 and 4 at 2.93 Å) [SnBr₆ octahedron, angles 87 to 93°]", "Br1": "1 Cr at 2.56 Å, 1 Sn at 2.93 Å (Cr–Br–Sn 149°) and 2 Tl at 3.41 and 3.46 Å", "Br2": "1 Cr at 2.88 Å, 1 Sn at 2.92 Å (Cr–Br–Sn 166°) and 2 Tl at 3.33 and 3.36 Å", "Br3": "1 Cr at 2.55 Å, 1 Sn at 2.93 Å (Cr–Br–Sn 146°) and 2 Tl at 3.38 and 3.56 Å"}, "lowest_mixture_of_other_formulas": [{"formula": "Tl4CrBr6", "space_group": "Cccm", "share_of_atoms": 0.412, "formation_energy_eV_per_atom": -0.965, "structure_is_by_analogy": true}, {"formula": "TlSn2Br5", "space_group": "I4/mcm", "share_of_atoms": 0.4, "formation_energy_eV_per_atom": -0.884, "structure_is_from": "the Materials Project"}, {"formula": "CrBr2", "space_group": "C2/m", "share_of_atoms": 0.188, "formation_energy_eV_per_atom": -0.964, "structure_is_from": "the Materials Project"}], "energy_above_that_mixture_meV_per_atom": 49}, "notes_on_the_results": {"notes": ["The crystal's relaxation began in space group R-3 with 10 atoms in the primitive cell, and didn't keep that symmetry.", "Through its 6 Br, Tl shares edges with 3 Tl, 2 Cr and 2 Sn, and corners with 2 Cr and 2 Sn. Through its 6 Br, Cr shares edges with 4 Tl, and corners with 4 Tl and 6 Sn. Through its 6 Br, Sn shares edges with 4 Tl, and corners with 4 Tl and 6 Cr.", "The formation energy is relative to hcp Tl, Cr's fitted energy, grey Sn and solid Br₂.", "Occupations of the d shells' natural orbitals, out of 1 for each spin, with U = 1 eV on Cr: Cr, majority 0.99 × 3, 0.97, 0.32 and minority 0.17, 0.09, 0.05, 0.04 × 2.", "The electrons with a U may settle in several states, and this is the lowest that a search found in this cell. The orbitals with a U have less symmetry than the starting structure, and the atoms were free to follow."]}, "run_times": {"relaxation_and_ground_state": ["The learned potential PET-OMat, first guess at the structure, which DFT may not use (10 atoms): 9 s on 4 vCPUs (AMD EPYC).", "Our DFT code, r²SCAN+U+rVV10 single point, 10 runs (10 atoms, spin-polarised): from 11 s to 63 s (both of those: 3×3×3 k-mesh) on 4 vCPUs (Intel Xeon), summing to 3.9 min.", "Our DFT code, r²SCAN+U+rVV10 single point, 21 runs (spin-polarised): from 8 s (10 atoms, 48 k-points, light settings) to 42 s (20 atoms, 32 k-points, light settings) on 16 vCPUs, summing to 5.9 min.", "Our DFT code, r²SCAN+U+rVV10 search for the lowest filling of the orbitals, 6 runs (spin-polarised, light settings): from 37 s (10 atoms, 12 k-points) to 4.7 min (20 atoms, 4 k-points) on 4 vCPUs (Intel Xeon), summing to 11 min.", "Our DFT code, r²SCAN+U+rVV10 search for the lowest filling of the orbitals (20 atoms, 4 k-points, spin-polarised, light settings): 94 s on 16 vCPUs (Intel Xeon).", "Our DFT code, r²SCAN+U+rVV10 relaxation, 3 runs (10 atoms, 5×5×5 k-mesh, spin-polarised): from 1.9 min (8 steps) to 6.1 min (9 steps) on 16 vCPUs (Intel Xeon), summing to 10 min.", "Our DFT code, r²SCAN+U+rVV10 single point, 6 runs (spin-polarised, light settings): from 20 s (20 atoms, 32 k-points) to 1.8 min (40 atoms, 16 k-points) on 16 vCPUs (Intel Xeon), summing to 5.5 min.", "Our DFT code, r²SCAN+U+rVV10 single point (10 atoms, 50 k-points, spin-polarised, light settings): 27 s on 4 vCPUs (Intel Xeon).", "Our DFT code, r²SCAN+U+rVV10 relaxation, 15 runs (spin-polarised): from 19 s (10 atoms, 4×4×4 k-mesh, 2 steps) to 4.0 min (20 atoms, 64 k-points, 12 steps) on 16 vCPUs (Intel Xeon), summing to 17 min.", "Our DFT code, r²SCAN+U+rVV10 relaxation, 9 runs (spin-polarised): from 24 s (10 atoms, 144 k-points, 2 steps) to 54 s (20 atoms, 32 k-points, 6 steps) on 16 vCPUs (Intel Xeon), summing to 5.6 min.", "Our DFT code, r²SCAN+U+rVV10 single point, 2 runs (spin-polarised): 40 s (10 atoms, 3×3×3 k-mesh) and 40 s (20 atoms, 18 k-points) on 4 vCPUs (Intel Xeon).", "Our DFT code, r²SCAN+U+rVV10 single point, 24 runs (spin-polarised): from 6 s (20 atoms, 12 k-points, light settings) to 71 s (20 atoms, 96 k-points) on 16 vCPUs (Intel Xeon), summing to 9.2 min.", "Our DFT code, r²SCAN+U+rVV10 single point with band energies, 4 runs (20 atoms, spin-polarised): from 28 s (24 k-points, bands at 13 k-points) to 17 min (75 k-points, bands at 145 k-points) on 16 vCPUs (Intel Xeon), summing to 19 min.", "Our DFT code, r²SCAN+U+rVV10+SOC single point with band energies (20 atoms, 24 k-points, bands at 13 k-points): 5.5 min on 16 vCPUs (Intel Xeon).", "Together these used 22 vCPU-hours."]}}